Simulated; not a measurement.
{"conductor": "TaN (WC type)", "boundary": "(60-61) twin boundary", "disorientation_deg": 17, "series": ["The resistance of grain boundaries in TaN (WC type): twins by 180° on planes through [1-210]", "The resistance of the (60-61) twin boundary in WC type conductors"], "method": "Landauer transmission at zero bias between two semi-infinite perfect crystals, from plane-wave PAW DFT in our DFT code, in r²SCAN, PBEsol and LAK (the meta-GGA of Lebeda, Aschebrock and Kümmel), all on one structure. The junction's potential comes from a slab of 366 atoms, with about 25 Å or more of each crystal, k-points that span 57 Å or more, Fermi–Dirac occupations at 300 K and no search for lower electronic states. Each crystal's potential comes from a bulk run of its own. The plane waves fade out smoothly around 510 eV in r²SCAN, 480 eV in PBEsol and 570 eV in LAK. The conductance per area, G, is averaged over the electrons' energies at 300 K, with the atoms at rest, and is summed over 1,801 inequivalent k-points in r²SCAN, which the program refined. With G₁ and G₂ the perfect crystals' ballistic conductances, the specific resistance is 1/G − (1/G₁ + 1/G₂)/2, a formula that takes the arriving electrons' directions to be randomised. 1 fΩ m² is 10⁻¹⁵ Ω m². In r²SCAN, PBEsol and LAK we left out the program's second self-consistent run, at 300 K and on refined k-points.", "structure_found_by": "The clean boundary is flat, ordered and at 0 K. 7,623 trials on interatomic potentials, ranked by the learned potential PET-MAD, proposed its forms, at the crystal's own composition. r²SCAN relaxed the best in a periodic bicrystal, whose boundaries are about 15 Å apart, and this is the lowest that ended soundly, or the simplest that ties with it. It was then set between two perfect crystals at r²SCAN's lattice, which were held at the offset of that bicrystal's grains, and r²SCAN relaxed the 27 Å between them again, in a slab with about 7 Å or more of each.", "tests": "On 15 ordered grain boundaries in 11 conductors, 25 Å of each crystal in the slab changed the resistance by at most 0.5%. Relaxing a region about 10 Å thicker around each of those boundaries changed its resistance by at most 2%. As a second code, SIESTA with TBtrans repeated 200 of our smaller ordered boundaries in PBEsol, on the same structures and by the same formula. Of those, 95 had a guest, and 183 were drawn at random. It gave no result on 2 more. Our DFT code's whole resistance differed from SIESTA's by a median 1.3%, and by at most 20%.", "lab_check": "We found no usable measurement of the resistance of a boundary or fault in such a compound. On elemental metals' clean boundaries this method missed its lab check, as in earlier studies, since real polycrystals resisted up to several times as much.", "doubts": ["Some of these results are doubtful; see the notes after them."], "results": {"r²SCAN": {"specific_resistance_fOhm_m2": 360, "conductance_per_fOhm_m2": 0.00257, "perfect_crystal's_ballistic_conductance_per_fOhm_m2": 0.0346, "percent_of_channels_reflected": 92.6, "program's_estimate_of_the_k_sum's_error_in_the_conductance_percent": 1.0}, "PBEsol": {"specific_resistance_fOhm_m2": 214, "conductance_per_fOhm_m2": 0.004227, "perfect_crystal's_ballistic_conductance_per_fOhm_m2": 0.0451, "percent_of_channels_reflected": 90.6, "program's_estimate_of_the_k_sum's_error_in_the_conductance_percent": 1.0}, "LAK": {"specific_resistance_fOhm_m2": 539, "conductance_per_fOhm_m2": 0.001743, "perfect_crystal's_ballistic_conductance_per_fOhm_m2": 0.0286, "percent_of_channels_reflected": 93.9, "program's_estimate_of_the_k_sum's_error_in_the_conductance_percent": 0.9}, "PBEsol+SOC": {"no_result": "It ran out of memory."}}, "range_across_methods_as_percent_of_their_mean": 87.4, "resistivity_that_one_such_boundary_across_a_line_every_10_nm_would_add_uOhm_cm": {"r²SCAN": 3600, "PBEsol": 2140, "LAK": 5390}, "copper_calculated_likewise": {"boundary": "Σ5 (210)[001] symmetric tilt boundary", "specific_resistance_fOhm_m2": {"r²SCAN": 0.142, "PBEsol": 0.14, "LAK": 0.146}, "this_boundary's_over_that": {"r²SCAN": 2500, "PBEsol": 1500, "LAK": 3700}}, "the_boundary": {"about": "In r²SCAN, for the clean boundary in the periodic bicrystal. A bond joins unlike atoms within 2.78 Å. An atom is disturbed if its neighbours lie, as a root mean square, over a tenth of the shortest bond from their places in either grain.", "lattice_constants_A": [2.937, 2.937, 2.885], "energy_J_m2": 2.436, "excess_volume_A3_per_A2": 0.46, "repeat's_area_A2": 51.4, "the_boundary's_plane_is": "no mirror or glide plane", "disturbed_atoms_per_nm2": 62.3, "net_bonds_missing_per_nm2": 15.6, "shortest_distances_A": {"bicrystal": {"N–N": 2.73, "N–Ta": 2.04, "Ta–Ta": 2.74}, "bulk": {"N–N": 2.88, "N–Ta": 2.23, "Ta–Ta": 2.88}}}, "its_electrons": {"method": "r²SCAN", "percent_reflected_at_0.15_eV_below_the_Fermi_level_at_it_and_0.15_eV_above": [94, 93, 97], "least_and_most_Bader_charge_e": {"between_the_crystals": {"N": [-1.78, -1.62], "Ta": [0.99, 2.06]}, "in_the_lower_crystal": {"Ta": 1.66, "N": -1.66}}}, "structure": {"repeat_in_the_plane_A": [[2.9365, 0.0, 0.0], [-1.4683, 17.4943, 0.0]], "lower_crystal": {"fills_the_heights_below_A": 1.457, "vectors_A": [[-2.9365, 0.0, 0.0], [-1.4683, -17.4943, 0.0], [0.0, -2.8541, 0.4193]], "atoms_A": [["Ta", -0.734, 13.697, 7.642], ["N", -0.734, 12.516, 9.529]]}, "atoms_between_A": [["N", 0.734, 14.262, 1.553], ["Ta", 0.734, 1.177, 1.775], ["N", 0.734, 11.405, 1.973], ["Ta", -0.734, 15.817, 2.184], ["N", 0.734, 8.546, 2.402], ["Ta", -0.734, 12.956, 2.596], ["N", 0.734, 5.694, 2.833], ["Ta", -0.734, 10.095, 3.021], ["N", 0.734, 2.85, 3.257], ["Ta", 2.202, 7.241, 3.457], ["N", 0.734, 0.002, 3.661], ["Ta", 2.202, 4.396, 3.892], ["N", -0.734, 14.637, 4.057], ["Ta", 2.202, 1.553, 4.306], ["N", -0.734, 11.771, 4.474], ["Ta", 0.734, 16.192, 4.694], ["N", -0.734, 8.908, 4.914], ["Ta", 0.734, 13.325, 5.092], ["N", 2.202, 6.057, 5.366], ["Ta", 0.734, 10.459, 5.521], ["N", 2.202, 3.223, 5.799], ["Ta", 0.734, 7.604, 5.978], ["N", 2.202, 0.382, 6.186], ["Ta", 0.734, 4.766, 6.44], ["N", 0.734, 15.013, 6.555], ["Ta", 0.734, 1.929, 6.848], ["N", 0.734, 12.136, 6.963], ["Ta", -0.734, 16.568, 7.204], ["N", 0.734, 9.271, 7.418], ["Ta", -0.734, 13.693, 7.572], ["N", 0.734, 6.417, 7.906], ["Ta", -0.734, 10.825, 8.016], ["N", 0.734, 3.596, 8.36], ["Ta", 2.202, 7.968, 8.493], ["N", 0.734, 0.762, 8.722], ["N", -0.734, 15.389, 9.045], ["Ta", 2.202, 5.136, 9.014], ["N", -0.734, 12.485, 9.436], ["Ta", 2.202, 2.304, 9.412], ["Ta", 0.734, 16.937, 9.716], ["N", -0.734, 9.668, 9.897], ["Ta", 0.734, 14.059, 10.036], ["Ta", 0.734, 11.202, 10.513], ["N", 2.202, 6.762, 10.454], ["Ta", 0.734, 8.344, 10.994], ["N", 2.202, 3.989, 10.949], ["N", 2.202, 1.128, 11.277], ["N", 0.734, 15.74, 11.532], ["Ta", 0.734, 5.526, 11.636], ["N", 0.734, 12.943, 11.798], ["Ta", 0.734, 2.679, 12.015], ["Ta", -0.734, 17.271, 12.225], ["N", 0.734, 9.98, 12.31], ["Ta", -0.734, 14.362, 12.479], ["N", 0.734, 7.258, 12.931], ["Ta", -0.734, 8.801, 13.411], ["Ta", 0.734, 11.75, 13.449], ["N", 0.734, 4.293, 13.616], ["N", 0.734, 1.452, 13.86], ["N", -0.734, 15.971, 14.018], ["Ta", 2.202, 3.048, 14.616], ["N", -0.734, 10.63, 14.656], ["Ta", 2.202, 0.009, 14.728], ["Ta", 0.734, 6.185, 14.81], ["Ta", 0.734, 14.522, 14.912], ["N", 2.202, 7.869, 15.402], ["Ta", 0.734, 9.526, 15.761], ["Ta", -0.734, 12.117, 16.215], ["N", 0.734, 0.036, 16.398], ["N", -0.734, 14.415, 16.404], ["N", 0.734, 3.044, 16.454], ["N", 0.734, 6.003, 16.993], ["Ta", 0.734, 15.997, 17.214], ["Ta", 2.202, 1.51, 17.252], ["Ta", 2.202, 4.462, 17.46], ["N", 0.734, 8.891, 17.713], ["Ta", 2.202, 7.348, 17.989], ["N", 0.734, 11.973, 18.004], ["Ta", -0.734, 10.258, 18.539], ["N", 0.734, 14.678, 18.784], ["N", 0.734, 17.472, 18.883], ["N", 2.202, 2.855, 19.073], ["Ta", -0.734, 13.174, 19.108], ["N", 2.202, 5.716, 19.466], ["Ta", -0.734, 15.961, 19.64], ["Ta", 0.734, 1.321, 19.816], ["N", 2.202, 8.552, 19.99], ["Ta", 0.734, 4.17, 20.106], ["N", -0.734, 11.439, 20.461], ["Ta", 0.734, 7.01, 20.571], ["Ta", 0.734, 9.867, 21.062], ["N", -0.734, 14.268, 21.043], ["N", -0.734, 17.174, 21.409], ["N", 0.734, 2.523, 21.679], ["Ta", 0.734, 12.721, 21.581], ["N", 0.734, 5.353, 22.054], ["Ta", 0.734, 15.59, 22.068], ["Ta", 2.202, 0.975, 22.371], ["N", 0.734, 8.191, 22.514], ["Ta", 2.202, 3.818, 22.703], ["N", 0.734, 11.036, 22.994], ["Ta", 2.202, 6.65, 23.13], ["N", 0.734, 13.895, 23.481], ["Ta", -0.734, 9.492, 23.591], ["N", 0.734, 16.788, 23.885], ["Ta", -0.734, 12.346, 24.071], ["N", 2.202, 2.152, 24.234], ["Ta", -0.734, 15.216, 24.518], ["N", 2.202, 4.988, 24.619], ["Ta", 0.734, 0.595, 24.892], ["N", 2.202, 7.826, 25.052], ["Ta", 0.734, 3.446, 25.265], ["N", -0.734, 10.67, 25.505], ["Ta", 0.734, 6.285, 25.681], ["N", -0.734, 13.531, 25.956], ["Ta", 0.734, 9.127, 26.121], ["N", -0.734, 16.406, 26.372], ["Ta", 0.734, 11.98, 26.568], ["N", 0.734, 1.771, 26.764], ["Ta", 0.734, 14.844, 26.998], ["N", 0.734, 4.616, 27.167], ["Ta", 2.202, 0.215, 27.403], ["N", 0.734, 7.459, 27.59], ["Ta", 2.202, 3.068, 27.805], ["N", 0.734, 10.31, 28.023], ["Ta", 2.202, 5.914, 28.222], ["N", 0.734, 13.168, 28.452], ["Ta", -0.734, 8.763, 28.65]], "upper_crystal": {"fills_the_heights_above_A": 28.76, "vectors_A": [[2.9365, 0.0, 0.0], [1.4683, 17.4943, 0.0], [0.0, 2.8541, 0.4193]], "atoms_A": [["Ta", 2.202, 3.798, 22.784], ["N", 2.202, 4.978, 24.671]]}}, "notes_on_the_results": {"doubts": ["Few or none of the search's random starts led straight to this form, so a lower one may well exist.", "In r²SCAN, PBEsol and LAK: a crystal has few channels. "]}, "run_times": ["r²SCAN relaxation between two leads, in our DFT code (194 atoms): 44 s on one H100.", "r²SCAN transmission in our DFT code (366 atoms): 2,130 s on one H100.", "PBEsol transmission in our DFT code (366 atoms): 2,023 s on one H100.", "LAK transmission in our DFT code (366 atoms): 1,820 s on one H100.", "transmission in our DFT code, with no result as it ran out of memory, 3 runs: 5 to 8 s each on one H100.", "PBEsol+SOC transmission in our DFT code, in which at least one calculation stopped for want of memory, 3 runs: 3 to 4 s each on 32 vCPUs (AMD EPYC, AMD EPYC 9755)."]}